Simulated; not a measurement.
{"formula": "Ce3AlVS7", "space_group": "P6_3", "property": "Bader charges", "method": {"name": "r²SCAN, with Bader's analysis of the density", "program": "our DFT code", "known_error": "In our tests on over 100 crystals, our DFT code's and VASP's mean charges of an element differed by 0.01 e in the median, and by about 0.3 e at most, in perchlorates, where our DFT code's match a calculation with all the electrons."}, "notes": ["Sites are numbered by element in the order of the structure's list, and are given only where an element's atoms differ by 0.05 e or more.", "A Bader charge is not an oxidation state: in a salt it's usually smaller, and in an alloy it also counts how the atoms share the space.", "Our own script averages the atoms' charges, and gives any maximum of the density on a bond between two like atoms of a non-metal or metalloid to those atoms.", "The remaining notes are on the crystal's structure and ground state.", "r²SCAN leaves the 4f electron of trivalent Ce at the Fermi level, which can make an insulator a metal. A partly filled 4f shell has several states in r²SCAN, and a calculation can end in one that is up to 0.1 eV per atom above the lowest.", "r²SCAN can choose the wrong magnetic order, or give one to a crystal that really has none."], "caution": "The crystal's structure or ground state is in some doubt; see the notes after the results.", "structure": {"cell": {"a": 10.044, "c": 6.147}, "sites": [["Ce", "6c", 0.1476, 0.3757, 0], ["Al", "2b", "1/3", "2/3", 0.4222], ["V", "2a", 0, 0, 0.3179], ["S", "2b", "1/3", "2/3", 0.7843], ["S", "6c", 0.0928, 0.2293, 0.5703], ["S", "6c", 0.0981, 0.5768, 0.2774]], "relaxed_in": "r²SCAN", "starting_structure": "a calculated one from the Materials Project"}, "values": {"mean_charges_e": {"Ce": 1.91, "Al": 2.35, "V": 1.29, "S": -1.34}, "charges_of_unlike_sites_e": {"S1": -1.4, "S2": -1.28, "S3": -1.38}, "mean_basin_volumes_Å3": {"Ce": 20.0, "Al": 5.0, "V": 10.6, "S": 27.5}}, "ground_state": {"method": "r²SCAN", "program": "our DFT code", "energy_above_hull_meV_per_atom": 0, "magnetic_order": "antiferromagnetic", "kind_of_order_is_decided_in_this_method": false}, "notes_on_the_results": {"notes": ["The remaining notes are on the crystal's structure and ground state.", "The magnetic order is undecided, since the lowest states are too close to rank with confidence.", "Beside the open 4f shell of trivalent Ce, the gap in r²SCAN usually opens at the 4f levels, and one of this size was typically a third of HSE06's in our tests."]}, "run_times": {"this_property": ["Our DFT code, r²SCAN single point with Bader charges, with its SCF unconverged (24 atoms, 72 k-points, spin-polarised): 4.4 min on 16 vCPUs (AMD EPYC).", "Our DFT code, r²SCAN single point with Bader charges (24 atoms, 72 k-points, spin-polarised): 8.6 min on 16 vCPUs (AMD EPYC).", "Together these used 3.5 vCPU-hours."]}}